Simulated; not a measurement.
{"formula": "AgCu2O2(SO4)2", "space_group": "C2/m", "property": "a calculation that gave no result", "of": {"calculation": "a slab", "settings": {"faces": 3, "most_electrons": 2100, "hybrid_electrons": 1200, "states": true, "thickness": 12, "hybrid": false}, "face": "(0 2 1)"}, "method": {"name": "a slab, for the crystal as relaxed in r²SCAN", "program": "dft"}, "notes": ["The remaining notes are on the crystal's structure and ground state.", "r²SCAN binds monovalent Cu in oxides too weakly against divalent Cu and the metal, by about 0.1 eV for each Cu atom in our test against measurement. So it makes Cu₂O unstable against CuO and Cu, though the real one is stable.", "Without a U, r²SCAN can turn an insulating oxide or halide with moments into a metal.", "r²SCAN can give a metal moments that are too large, or that the real one lacks, and can choose the wrong order."], "caution": "The crystal's structure or ground state is in some doubt; see the notes after the results.", "structure": {"cell": {"a": 8.705, "b": 5.9, "c": 7.951, "beta": 119.39}, "sites": [["Ag", "2a", 0, 0, 0], ["Cu", "4f", 0.25, 0.25, 0.5], ["S", "4i", 0.4255, 0, 0.208], ["O", "4i", 0.1628, 0, 0.545], ["O", "4i", 0.306, 0, 0.0026], ["O", "4i", 0.3355, 0, 0.3222], ["O", "8j", 0.0421, 0.2905, 0.2568]], "relaxed_in": "r²SCAN", "starting_structure": "a calculated one from the Materials Project"}, "ground_state": {"method": "r²SCAN", "program": "dft", "energy_above_hull_meV_per_atom": 147, "magnetic_order": "ferromagnetic", "kind_of_order_is_decided_in_this_method": false}, "notes_on_the_results": {"notes": ["The slab of (0 2 1) gave no values. A run needed more time or memory than it was given.", "The remaining notes are on the crystal's structure and ground state.", "The magnetic order is undecided, since the lowest states are too close to rank with confidence."]}, "run_times": {"this_calculation": ["The learned potential PET-OMat, first guess at the structure, which DFT may not use (15 atoms): 19 s on 4 vCPUs (Intel Xeon).", "The learned potential PET-OMat, screening and relaxations of candidate slabs, 3 runs (at most 96 atoms): from 2.2 min (1 face) to 11 min (12 faces) on 16 vCPUs, summing to 18 min.", "r²SCAN relaxation in a fixed cell, with its SCF unconverged (60 atoms, 25 k-points, spin-polarised, cell with vacuum, 5 steps): 56 min on 16 vCPUs (AMD EPYC).", "r²SCAN relaxation in a fixed cell, unfinished (60 atoms, 25 k-points, spin-polarised, cell with vacuum): 5.0 h on 32 vCPUs (Intel Xeon).", "r²SCAN relaxation in a fixed cell, 2 runs (spin-polarised, cell with vacuum): 2.8 min (60 atoms, 35 k-points, 10 steps) and 9.3 min (90 atoms, 20 k-points, 9 steps) on 16 vCPUs.", "r²SCAN single point, 4 runs (spin-polarised): from 81 s (30 atoms, 700 k-points) to 12 min (90 atoms, 35 k-points, cell with vacuum) on 16 vCPUs, summing to 21 min.", "r²SCAN single point with band energies (60 atoms, 70 k-points, bands at 22 k-points, spin-polarised, cell with vacuum): 4.9 min on 16 vCPUs (Intel Xeon).", "Together these used 190 vCPU-hours."]}}